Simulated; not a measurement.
{"formula": "BaPd4As6", "space_group": "C2/c", "property": "relaxed structure and formation energy", "method": {"name": "r²SCAN", "program": "dft", "known_error": "On compounds other than oxides and halides in our tests, it missed measured formation enthalpies by 0.06 eV per atom and volumes by 1.6% on average. Its competing phases and elements may have used any of our builds. Put on one zero, their energies agreed within 0.13 meV per atom in nine of ten, but about one magnetic run in fifty ended in another state."}, "notes": ["A learned potential took the relaxation's first steps, and DFT finished it. No distortion of lower symmetry was looked for, except any that an order of spins or orbitals brings, so the crystal may be unstable against one.", "The hull is built from a list of measured and predicted phases of these elements, in the same method. Most of those were relaxed by a learned potential and then loosely by DFT, which in a few left the potential's cell as it was.", "In our tests the cohesive energies of 22 transition metals missed by 0.4 eV per atom on average, and a compound carries its elements' errors in proportion.", "A label such as Pd1 counts that element's sites, in the structure's order.", "The formation energy is relative to bcc Ba, fcc Pd (ferromagnetic in r²SCAN, unlike the real metal; the moments lower that metal by about 10 meV per Pd atom) and black As (not its usual form).", "Our list of phases has no other structure of this formula, so none was compared."], "caution": "Some of these results are doubtful; see the notes after them.", "structure": {"cell": {"a": 8.779, "b": 8.402, "c": 12.02, "beta": 90.63}, "sites": [["Ba", "4e", 0, 0.1259, 0.25], ["Pd", "4a", 0, 0, 0], ["Pd", "4b", 0, 0.5, 0], ["Pd", "8f", 0.2057, 0.1994, 0.7504], ["As", "8f", 0.1153, 0.4743, 0.6918], ["As", "8f", 0.131, 0.2459, 0.9475], ["As", "8f", 0.2505, 0.3737, 0.4458]], "relaxed_in": "r²SCAN", "before_relaxation": {"source": "a guess, made by putting other elements into another crystal's structure, and relaxing or resizing it with learned potentials", "space_group": "C2/c", "cell": {"a": 8.81, "b": 8.414, "c": 12.086, "beta": 90.65}, "sites": [["Ba", "4e", 0, 0.1076, 0.25], ["Pd", "4a", 0, 0, 0], ["Pd", "4b", 0, 0.5, 0], ["Pd", "8f", 0.215, 0.2051, 0.7499], ["As", "8f", 0.1138, 0.4768, 0.6919], ["As", "8f", 0.1325, 0.2464, 0.9454], ["As", "8f", 0.2498, 0.3739, 0.4462]]}}, "values": {"formation_energy_eV_per_atom": -0.605, "energy_above_hull_meV_per_atom": 0, "cohesive_energy_eV_per_atom": 3.85, "band_gap_eV": 0.0, "states_at_fermi_level_per_eV_per_atom": 0.013, "unenhanced_sommerfeld_coefficient_mJ_per_K2_per_mol_of_atoms": 0.03, "density_g_per_cm3": 7.59, "volume_Å3_per_atom": 20.15, "magnetic_order": "none", "dimensions_of_bonding": 3, "is_polar": false, "nearest_neighbours_Å": {"As–As": 2.43, "Pd–As": 2.45, "Ba–Pd": 2.97}, "neighbours": {"Ba": "6 Pd (2 at 2.97, 2 at 3.19 and 2 at 3.28 Å) and 4 As (2 at 3.54 and 2 at 3.58 Å) [4 more As at 3.82 to 3.87 Å]", "Pd1": "4 As (2 at 2.45 and 2 at 2.51 Å) and 2 Ba at 3.19 Å [PdAs₄ square]", "Pd2": "6 As (2 at 2.51, 2 at 2.52 and 2 at 2.53 Å) [PdAs₆ octahedron, angles 82 to 98°]", "Pd3": "4 As at 2.47 to 2.55 Å and 2 Ba at 2.97 and 3.28 Å [PdAs₄, with angles of 88 to 172°]", "As1": "1 As at 2.47 Å, 3 Pd (1 at 2.52, 1 at 2.54 and 1 at 2.55 Å) and 2 Ba at 3.54 and 3.58 Å", "As2 and As3": "1 As at 2.43 to 2.45 Å and 3 Pd at 2.45 to 2.53 Å"}, "shortest_distances_of_other_pairs_Å": {"Pd–Pd": 3.61}, "lowest_mixture_of_other_formulas": [{"formula": "PdAs2", "space_group": "Pa-3", "share_of_atoms": 0.545, "formation_energy_eV_per_atom": -0.345, "structure_is_from": "the Materials Project"}, {"formula": "BaPd2As2", "space_group": "I4/mmm", "share_of_atoms": 0.455, "formation_energy_eV_per_atom": -0.852, "structure_is_from": "the Materials Project"}], "energy_above_that_mixture_meV_per_atom": -29}, "notes_on_the_results": {"notes": ["The states at the Fermi level are averaged over about 0.1 eV. The mesh of k-points doesn't resolve so few, so they and the Sommerfeld coefficient are only rough.", "Through its 4 As, Ba shares edges with 2 Pd, and corners with 4 Ba (Ba–As–Ba 117°) and 8 Pd. Through its 4 As, Pd1 shares corners with 8 Pd (Pd–As–Pd 102 to 121°). Through its 6 As, Pd2 shares corners with 4 Ba and 12 Pd (Pd–As–Pd 115 to 121°). Through its 4 As, Pd3 shares an edge with 1 Ba, and corners with 2 Ba and 8 Pd (Pd–As–Pd 102 to 120°).", "No lower state came from starting with parallel spins.", "Any gap is under 0.05 eV, as the valence and conduction bands touch or nearly do. They are at most 0.01 eV apart.", "Its bands, in r²SCAN, touch or overlap only slightly, and that functional can close a real gap."]}, "run_times": {"relaxation_and_ground_state": ["The learned potential PET-MAD, first guess at the structure, which DFT may not use (22 atoms): 9 s on 4 vCPUs (AMD EPYC).", "r²SCAN single point (22 atoms, 24 k-points, spin-polarised): 64 s on 4 vCPUs (Intel Xeon).", "r²SCAN single point, 5 runs (22 atoms): from 12 s (72 k-points, light settings) to 36 s (128 k-points) on 16 vCPUs (Intel Xeon), summing to 2.1 min.", "r²SCAN relaxation (22 atoms, 48 k-points, 6 steps): 24 s on 16 vCPUs (Intel Xeon).", "r²SCAN single point with band energies, 4 runs (22 atoms, 100 k-points): from 14 s (bands at 5 k-points) to 58 s (bands at 169 k-points) on 16 vCPUs (Intel Xeon), summing to 2.5 min.", "Together these used 85 vCPU-minutes."]}}